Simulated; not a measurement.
{"formula": "Ba2H3I", "space_group": "P-3m1", "property": "phonon spectrum", "method": {"name": "harmonic phonons by finite displacements in r²SCAN", "program": "The DFT code for the forces and phonopy 4.13 for the interpolation, with our own scripts for the force constants and sums", "known_error": "In our tests of r²SCAN on insulators without moments, the highest optical frequency at Γ, without any longitudinal shift, was typically 1.3% from the measured one (91 crystals) and the entropy at 298 K 1.2% (62), with nine in ten within about 6 and 4%, but one soft polar mode was 30% too low."}, "notes": ["The force constants are from frozen waves at 8 distinct wavevectors, on a superlattice that is at least 16 Å across.", "The LO–TO splitting is from Born charges and ε∞ found by perturbation theory with r²SCAN.", "The optical frequencies at Γ are without the shift of the longitudinal modes.", "The sums over the modes are given whether or not the crystal survives to each temperature, and leave out anharmonicity and thermal expansion.", "An instability between the calculated wavevectors could be missed, as could a weak one to a uniform strain.", "The Debye temperature is that of a Debye spectrum with the same mean frequency, and can lie far from the usual one, which rests on the sound waves.", "The dispersion's lines are in the reciprocal axes of the conventional cell, and run from Γ up to the wave that doubles the primitive cell. A point with * is interpolated, which is least sure for the lowest branches, and can make a real mode imaginary. At ζ = 0 the longitudinal modes have their shift for that direction.", "The values leave out spin–orbit coupling.", "The remaining notes are on the crystal's structure and ground state.", "The gap in r²SCAN is typically 20 to 30% too narrow, by our tests."], "structure": {"cell": {"a": 4.511, "c": 8.094}, "sites": [["Ba", "2d", "1/3", "2/3", 0.184], ["H", "1a", 0, 0, 0], ["H", "2d", "1/3", "2/3", 0.8564], ["I", "1b", 0, 0, 0.5]], "relaxed_in": "r²SCAN", "starting_structure": "a calculated one from the Materials Project"}, "values": {"has_imaginary_modes": false, "highest_frequency_cm-1": 949, "optical_frequencies_at_gamma_cm-1": [65, 65, 68, 68, 91, 124, 449, 449, 582, 713, 738, 833, 833, 867, 867], "highest_longitudinal_frequency_at_gamma_cm-1": 949, "frequencies_at_zone_boundary_cm-1": {"A": [37, 37, 39, 39, 62, 69, 77, 77, 134, 450, 450, 592, 712, 831, 831, 867, 867, 889], "L": [49, 52, 72, 73, 75, 82, 87, 100, 123, 477, 497, 551, 690, 737, 812, 850, 917, 937], "M": [53, 63, 64, 70, 76, 80, 86, 101, 127, 472, 497, 544, 697, 733, 812, 849, 926, 926]}, "dispersion_cm-1": {"(ζ, 0, 0)": {"ζ = 0": [0, 0, 0, 65, 68, 68, 69, 91, 124, 449, 582, 646, 713, 738, 833, 833, 867, 950], "ζ = 1/8*": [19, 21, 36, 61, 65, 73, 81, 92, 120, 456, 556, 633, 721, 722, 831, 858, 864, 947], "ζ = 1/4": [38, 40, 59, 61, 71, 78, 88, 102, 112, 473, 504, 603, 707, 730, 823, 858, 891, 943], "ζ = 3/8*": [51, 55, 60, 67, 78, 80, 87, 101, 121, 475, 490, 564, 700, 733, 815, 853, 913, 936], "ζ = 1/2": [53, 63, 64, 70, 76, 80, 86, 101, 127, 472, 497, 544, 697, 733, 812, 849, 926, 926]}, "(ζ, ζ, 0)": {"ζ = 0": [0, 0, 0, 65, 68, 68, 69, 91, 124, 449, 582, 646, 713, 738, 833, 833, 867, 950], "ζ = 1/6*": [34, 54, 62, 64, 70, 81, 96, 97, 111, 457, 513, 589, 704, 725, 839, 842, 902, 938], "ζ = 1/4": [48, 63, 64, 72, 82, 83, 92, 99, 118, 466, 502, 536, 699, 714, 825, 844, 921, 930], "ζ = 1/3*": [58, 60, 60, 81, 81, 82, 98, 98, 118, 494, 497, 497, 702, 702, 822, 839, 928, 928], "ζ = 1/2": [53, 63, 64, 70, 76, 80, 86, 101, 127, 472, 497, 544, 697, 733, 812, 849, 926, 926]}, "(0, 0, ζ)": {"ζ = 0": [0, 0, 0, 65, 65, 68, 68, 106, 124, 449, 449, 590, 713, 833, 833, 867, 867, 888], "ζ = 1/8*": [10, 10, 17, 61, 61, 72, 72, 102, 127, 449, 449, 591, 713, 833, 833, 867, 867, 888], "ζ = 1/4*": [20, 20, 34, 54, 54, 75, 75, 92, 131, 449, 449, 591, 712, 832, 832, 867, 867, 889], "ζ = 3/8*": [29, 29, 47, 47, 50, 77, 77, 80, 133, 449, 449, 592, 712, 832, 832, 867, 867, 889], "ζ = 1/2": [37, 37, 39, 39, 62, 69, 77, 77, 134, 450, 450, 592, 712, 831, 831, 867, 867, 889]}}, "density_of_states": {"bin_width_cm-1": 50, "percent_of_modes": [6, 37, 7, 0, 0, 0, 0, 0, 0, 8, 5, 3, 0, 2, 8, 0, 9, 4, 10]}, "mean_frequency_cm-1": 398, "mean_frequency_by_element_cm-1": {"Ba": 83, "H": 719, "I": 66}, "debye_temperature_of_the_mean_frequency_K": 764, "widest_gap_cm-1": 315, "branch_groups": [{"branches": 9, "range_cm-1": [0, 134], "kinetic_energy_percent": {"Ba": 66, "I": 33}}, {"branches": 3, "range_cm-1": [449, 646], "kinetic_energy_percent": {"H": 99}}, {"branches": 6, "range_cm-1": [690, 949], "kinetic_energy_percent": {"H": 100}}], "zero_point_energy_meV_per_atom": 74.0, "vibrational_free_energy_meV_per_atom": {"50 K": 73, "100 K": 68, "200 K": 50, "298 K": 25, "600 K": -86, "1000 K": -286}, "vibrational_entropy_J_per_K_mol_atoms": {"50 K": 5.7, "100 K": 12.7, "200 K": 21.6, "298 K": 27.9, "600 K": 41.9, "1000 K": 53.7}, "isochoric_heat_capacity_J_per_K_mol_atoms": {"50 K": 8.5, "100 K": 11.4, "200 K": 14.5, "298 K": 17.5, "600 K": 22.2, "1000 K": 23.8}, "isochoric_specific_heat_at_298_K_J_per_g_K": 0.259, "mean_on_site_force_constant_N_per_m": {"Ba": 75, "H": 32, "I": 36}, "rms_displacement_along_one_axis_at_298_K_Å": {"Ba": 0.113, "H": 0.188, "I": 0.132}, "rms_displacement_along_one_axis_at_0_K_Å": {"Ba": 0.042, "H": 0.16, "I": 0.047}, "rms_displacement_by_axis_at_298_K_Å": {"Ba": {"c": 0.113, "perpendicular to c": 0.113}, "H": {"c": 0.198, "perpendicular to c": 0.183}, "I": {"c": 0.12, "perpendicular to c": 0.138}}}, "ground_state": {"method": "r²SCAN", "program": "dft", "energy_above_hull_meV_per_atom": 0, "magnetic_order": "none"}, "notes_on_the_results": {"notes": ["The zone's boundary is listed only where a wave doubles the cell. The softest mode there has 99% of its kinetic energy on Ba, and moves the atoms mostly perpendicular to c."]}, "run_times": {"this_property": ["r²SCAN single point, 9 runs (6 atoms, 192 k-points): 8 to 21 s each on 4 vCPUs (AMD EPYC), summing to 2.7 min.", "r²SCAN single point, 39 runs: from 8 s (12 atoms, 96 k-points) to 21 s (24 atoms, 48 k-points) on 16 vCPUs (AMD EPYC), summing to 8.7 min.", "r²SCAN DFPT permittivity and Born charges with their ground state (6 atoms, 75 k-points, further k-points of its own for the field's response): 19 s on 4 vCPUs (AMD EPYC).", "phonopy, phonon spectrum and thermal properties from given force constants (6 atoms): 2 s on 4 vCPUs (AMD EPYC).", "phonopy, phonon density of states from given force constants (6 atoms): 2 s on 4 vCPUs (AMD EPYC).", "phonopy, phonon dispersion from given force constants (6 atoms): 2 s on 4 vCPUs (AMD EPYC).", "Together these used 2.5 vCPU-hours."]}}